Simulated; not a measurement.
{"formula": "Mg5RhAu4", "space_group": "P4/mmm", "property": "optical response and colour of a metal", "method": {"name": "r²SCAN", "program": "dft", "known_error": "In our tests on 21 metals, its reflectance near 633 nm missed the measured one by 4 percentage points in the median, but by 19 to 28 in copper, TiN and AuAl₂, and in an earlier test by 38 in VN."}, "notes": ["The spectrum is that of independent particles, without local fields or spin–orbit coupling. The free electrons' damping isn't calculated, but taken as 0.1 eV. The transitions between bands are smeared by 0.1 eV, and their lifetimes, which would smooth peaks and dips, are left out.", "A reflectance is a flat surface's at normal incidence, and the colour is that of its mirror reflection in daylight. They and ε are means over polarisations. The film is free-standing and has that mean ε, and the sunlight is AM1.5G. The sphere is far smaller than the wavelength, and a value for a range is a mean over photon energy.", "r²SCAN puts the filled d bands of Au too high, so any transitions from them begin too low, in a true metal by some tenths of an eV.", "The lowest plasmon is taken as the first energy at which ε₁ rises through zero with an ε₂ under 2, or under 5 if that zero is sharp. The strongest peak of energy loss can lie far higher. Over 8 eV ε₁ often grazes zero, so the plasmon can be many eV wide, and another zero could have counted. Its energy hasn't been tested against measurement."], "values": {"unscreened_plasma_energy_of_free_electrons_eV": 6.59, "least_unscreened_plasma_energy_over_polarisations_eV": 5.59, "polarisation_of_plasmon_and_onset": "across c", "lowest_plasmon_eV": 14.45, "interband_onset_eV": null, "reflectance_percent": {"450 nm": 76, "550 nm": 81, "633 nm": 82, "650 nm": 81}, "permittivity_at_633_nm": {"ε1": -24, "ε2": 15}, "interband_ε2": {"0.5 eV": 97, "0.75 eV": 67, "1 eV": 53, "1.25 eV": 32, "1.5 eV": 27, "2 eV": 14, "3 eV": 5.9, "5 eV": 2.6}, "plasmonic_quality_−ε1/ε2_at_633_nm": 1.6, "colour_CIELAB": {"L*": 92, "a*": 0, "b*": 4, "C*": 4}, "sunlight_absorbed_by_an_opaque_piece_percent": 19, "daylight_through_a_10_nm_film_percent": 26, "width_of_hyperbolic_range_eV": 0.0, "absorption_of_a_small_sphere_in_water_um2_per_um3": {"400 to 700 nm": 14, "700 to 1350 nm": 2.4}, "mean_interband_ε2_from_800_to_2500_nm": 52}, "structure": {"cell": {"a": 3.241, "c": 16.066}, "sites": [["Mg", "1a", 0, 0, 0], ["Mg", "2g", 0, 0, 0.2061], ["Mg", "2g", 0, 0, 0.4108], ["Rh", "1d", 0.5, 0.5, 0.5], ["Au", "2h", 0.5, 0.5, 0.1045], ["Au", "2h", 0.5, 0.5, 0.3091]], "relaxed_in": "r²SCAN", "starting_structure": "a calculated one from the Alexandria database"}, "ground_state": {"method": "r²SCAN", "program": "dft", "energy_above_hull_meV_per_atom": 6, "magnetic_order": "none"}, "notes_on_the_results": {"notes": ["The free electrons' plasma energy is 6.59 eV (7.0 across c and 5.6 along c). The plasmon is given for light polarised across c, where the crystal conducts best. That polarisation's ε₁ first rises through zero at 7.23 eV, but with an ε₂ of 2.5 that is too damped to count as a plasmon. With such a loss a zero counts only if its width is under a fifth of its energy, and this one's width is 5.22 eV. The lowest zero that is sharp, or has little loss, is the plasmon at 14.45 eV.", "Up to 8 eV, the mean ε₂ of the transitions between bands has a local peak of 3.3 at 5.7 eV. For light polarised across c, the ε₂ of the transitions between bands is already over 1 at 0.3 eV, the lowest energy that is looked at, so no onset is given. A clear window, in which it stays under 1 just above the plasmon, is looked for only where the plasmon lies under 5 eV.", "Between 0.5 and 5 eV, a small sphere of it in water absorbs with its most prominent peak at 4.32 eV, where its cross-section for each volume is 168 μm² per μm³ and ε is −2.9 + 2.6i. The sphere's plasmon needs ε₁ near −3.5 and a small ε₂.", "From 7.24 eV to 7.82 eV, ε₁ is negative for one polarisation and positive for another. But to count as hyperbolic it has to be larger in size than ε₂ in both, and no such range is 0.05 eV wide. Within that stretch it comes nearest at 7.69 eV, where ε is 0.13 + 2.5i across c and −0.13 + 2.3i along c."]}, "run_times": {"this_property": ["r²SCAN single point with independent-particle optics (10 atoms, 507 k-points, 130 bands, k·p interpolation between the k-points): 69 s on 4 vCPUs (AMD EPYC)."]}}